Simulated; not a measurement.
{"formula": "Cu2ZnGeTe4", "space_group": "I-4", "property": "barrier to an atom's migration", "of": {"atom": "Cu", "mechanism": "interstitial", "path": "the easiest"}, "method": {"name": "r²SCAN+rVV10 in a supercell, on paths from nudged elastic bands in the learned potential PET-MAD", "program": "The DFT code, with UPET 0.3.1 and ASE 3.30 for the paths", "known_error": ""}, "notes": ["The barrier is the least energy, above the lowest form of one isolated interstitial, at which the hops that were found join into an endless path. The energy to make the interstitial, its binding to other defects, and zero-point motion are left out.", "The potential's own figures, the hops' lengths and the size corrections come from structures that the learned potential PET-MAD relaxed and DFT didn't. The potential was trained on r²SCAN.", "Each energy has its own size correction, for the strain between the defect and its periodic copies, which the potential finds in a cell of 320 atoms.", "The search follows a limited number of forms and hops, and can miss a lower path.", "Fixed settings of the search for hops, unless a run says otherwise: BFGS relaxes the defect's forms to 0.015 eV/Å or for 150 steps, whichever comes first. Each hop is first relaxed halfway along, in up to 5 of the roomiest ways past the atoms in between. Only hops that may bear on a barrier, and a few more, get a band, by one of those ways. Another way gets one only if its middle lies below that band's top, so a lower way can be missed. A band starts with 5 to 9 images between its ends, and has springs of 1 eV/Å² and the improved tangent. FIRE moves it to 0.3 eV/Å or for 25 steps, and then, with its top image climbing and looser limits for the others, to 0.04 eV/Å or for 80 steps. A band that passes a resting place is split there. A top image that hasn't settled is then moved on its own, by BFGS. A hop is given up if its ends relax to other places, if over 0.12 eV/Å is left on its top image, or if an atom jumps over 2.2 Å between images. In a larger cell BFGS relaxes each form and saddle to 0.01 eV/Å or for 110 steps, with a saddle kept from moving along its unstable mode, or along its band if none is found. It counts as lost there if its fastest atom's distance to one of its 4 nearest neighbours changes by over 0.3 Å. Any band still running 120 minutes into the search is stopped, and so is any relaxation at 180 minutes.", "Fixed settings of the denser bands in PET-MAD: up to 12 hops that still have no saddle, and may decide the easiest path or the barrier that was asked for, get such bands from two starts, and keep the lower. Those have 7 to 35 images between their ends, whatever number the run has set, and springs of 5 eV/Å². FIRE moves them whole for up to 250 steps, and only then do their top images climb, by BFGS. They are given up 220 minutes into the search, and in this potential the search's other two limits on time are 180 minutes longer than usual.", "Fixed settings of DFT's correction of a hop: it takes up to 10 quasi-Newton steps, which start from the potential's force constants and move no atom over 0.2 Å. They end once the next is predicted to change the energy by under 0.02 eV, or 0.06 after the last that is allowed, and that change is added. A saddle whose first forces reach 0.15 eV/Å (rms) is also tested by a step off it, if any step is left.", "The values leave out spin–orbit coupling.", "The remaining notes are on the crystal's structure and ground state.", "r²SCAN+rVV10 puts Cu's and Ag's filled d levels too high, so such a compound's gap is typically 0.6 to 1.1 eV too narrow, and can close."], "caution": "Some of these results are doubtful; see the notes after them.", "structure": {"cell": {"a": 5.991, "c": 11.923}, "sites": [["Cu", "2a", 0, 0, 0], ["Cu", "2c", 0, 0.5, 0.25], ["Zn", "2b", 0, 0, 0.5], ["Ge", "2d", 0, 0.5, 0.75], ["Te", "8g", 0.239, 0.2491, 0.1236]], "relaxed_in": "r²SCAN+rVV10", "starting_structure": "a calculated one from the Materials Project"}, "values": {"barrier_eV": 0.17, "path_crosses_the_crystal": "in the ab plane", "hops_calculated_in_DFT": [{"between": "form B and form A", "length_Å": 1.47, "saddle_above_the_lowest_form_eV": 0.09}, {"between": "form B and form D", "length_Å": 1.51, "saddle_above_the_lowest_form_eV": 0.14}, {"between": "form A and form C", "length_Å": 1.53, "direction": "along ⟨221⟩", "saddle_above_the_lowest_form_eV": 0.14}, {"between": "form D and form C", "length_Å": 1.48, "saddle_above_the_lowest_form_eV": 0.17}], "energy_above_the_lowest_form_eV": {"form B": 0.0, "form A": 0.02, "form D": 0.11, "form C": 0.13}, "neighbours_of_the_moving_atom": {"at_the_limiting_saddle": "3 Te at 2.60 Å and 1 Zn at 2.73 Å", "nearest_other_atom_there": "Cu at 2.61 Å", "nearest_Te_there_had_they_not_moved": "2.47 to 2.53 Å"}, "size_correction_in_the_barrier_eV": 0.0, "by_the_learned_potential_alone": {"barrier_eV": 0.09, "energies_along_the_limiting_hop_without_size_correction_eV": [0.07, 0.07, 0.07, 0.08, 0.09, 0.07, 0.05], "limiting_hop_bows_by_Å": 0.0}}, "ground_state": {"method": "r²SCAN+rVV10", "program": "dft", "energy_above_hull_meV_per_atom": 11, "magnetic_order": "none"}, "notes_on_the_results": {"notes": ["The supercell has 64 atoms and repeats every 12.0 Å, with the crystal's lattice held. The interstitial is neutral, since the crystal comes out as a metal. If the real one has a gap, its interstitial may be charged, and have another barrier.", "As the potential relaxes it, without DFT, the interstitial can rest in several forms. Form A is at (0.15, 0.14, 0.82), with 1 Ge at 2.60 Å, 3 Te at 2.61 Å and 2 Cu at 2.45 Å. Form B, which is as low, is at (0.18, 0.68, 0.09), with 1 Zn at 2.55 Å, 3 Te at 2.64 to 2.71 Å and 2 Cu at 2.44 Å. Form C, which is 0.05 eV higher, is at (0.50, 0.50, 0.25), with 4 Te at 2.68 Å, 1 Zn at 3.06 Å, 2 Ge at 3.13 to 3.16 Å and 3 Cu at 2.79 to 2.84 Å. Form D, which is 0.06 eV higher, is at (0.13, 0.14, 0.33), with 1 Zn at 2.54 Å, 3 Te at 2.57 to 2.64 Å, 1 Ge at 2.67 Å and 1 Cu at 2.45 Å.", "For 1 of the other forms, DFT's energy is that of a structure which the potential relaxed and DFT didn't, since DFT's forces on it were already small.", "On the potential's interstitial and saddle, r²SCAN+rVV10 found forces of 0.06 eV/Å (rms). Relaxing them in r²SCAN+rVV10 moved atoms by up to 0.14 Å. That took 1 step for the interstitial and 1 step for the saddle.", "Of 40 candidate hops, the potential has a finished band for 28. The search dropped 5 of the 40 beforehand, for lying over about 5 eV halfway or for sliding to another resting place. With no correction for the cell's size, it has the limiting hop's top at 0.09 eV. The lowest hops that this calculation left to the potential are one from form B to form B, of 3.07 Å along ⟨110⟩, with its top at 0.24 eV; one from form B to form A, of 3.87 Å, at 0.26 eV; one from form B to form B, of 3.73 Å, at 0.26 eV. Those with no finished band include one from form B to form D, in which 2 atoms move, by 2.47 and 2.45 Å, whose roughly relaxed middle lies at 0.46 eV.", "Joining hops into one network in all three directions takes 0.20 eV, by a calculation that rests partly on structures which only the potential relaxed.", "In the supercell the potential has 0.08 eV for the saddle that limits its own easiest path, and on the same structures, with no atom moved, a second potential, PET-OMat, has 0.04 eV."]}, "run_times": {"this_property": ["The learned potential PET-MAD, relaxations and nudged elastic bands for an interstitial's hops, then single points of the smaller cell in PET-OMat (65 atoms, at least 28 paths, minima and saddles relaxed again with 321 atoms): 8.8 min on 16 vCPUs (Intel Xeon).", "The learned potential PET-MAD, finite-difference Hessian to precondition DFT's steps, 8 runs (65 atoms): 60 to 62 s each on 4 vCPUs (AMD EPYC), summing to 8.2 min.", "r²SCAN+rVV10 single point, 15 runs (65 atoms, 32 k-points): 2.0 to 3.6 min each on 16 vCPUs (AMD EPYC), summing to 38 min.", "Together these used 13 vCPU-hours."]}}